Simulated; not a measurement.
{"formula": "Sr12Cu6In", "space_group": "Im-3", "property": "electric field gradients and quadrupole couplings", "method": {"name": "r²SCAN", "program": "dft", "known_error": "In our tests on 74 crystals, 83 quadrupole couplings of various elements lay typically 10% from the measured ones, and within 25% four times in five, though small ones can be far off."}, "notes": ["The gradients are for atoms at rest. Vzz is the tensor's principal value of largest size. A coupling is the size of eQVzz/h, for the isotope's tabulated quadrupole moment Q (Stone, IAEA, INDC(NDS)-0833, 2021).", "Spin–orbit coupling is left out, which can move the gradients at and beside In. In our tests it moved some heavy elements' by next to nothing, and Bi's in Bi₂Se₃ by over half."], "caution": "Some of these results are doubtful; see the notes after them.", "structure": {"cell": {"a": 11.021}, "sites": [["Sr", "24g", 0, 0.1816, 0.3023], ["Cu", "12e", 0.1085, 0, 0.5], ["In", "2a", 0, 0, 0]], "relaxed_in": "r²SCAN", "starting_structure": "a guess, made by putting other elements into a known structure and scaling its cell"}, "values": {"sites": {"Sr": {"Vzz_1e21_V_per_m2": 2.84, "asymmetry": 0.59, "isotope": "87Sr", "quadrupole_coupling_size_MHz": 20.9, "highest_NQR_line_MHz": 3.38}, "Cu": {"Vzz_1e21_V_per_m2": 3.12, "asymmetry": 0.24, "Vzz_axis": "along ⟨100⟩", "isotope": "63Cu", "quadrupole_coupling_size_MHz": 16.6, "highest_NQR_line_MHz": 8.37}, "In": {"Vzz_1e21_V_per_m2": 0.0}}}, "ground_state": {"method": "r²SCAN", "program": "dft", "energy_above_hull_meV_per_atom": 66, "magnetic_order": "none"}, "notes_on_the_results": {"notes": ["By Löwdin's projections, Cu's d orbitals hold 9.79 electrons, and dxy + dx²−y² − (dxz + dyz)/2 − dz² is 0.00, with z along the axis of Vzz. These counts move charge from anions to cations, so they compare only between sites with like neighbours, and to about 0.03 electron. A positive imbalance makes Vzz more positive, but uneven p orbitals, which aren't counted, often outweigh it.", "At Sr, a coarser mesh of k-points may change the gradient by up to a quarter, or by 0.04 × 10²¹ V/m² where it is small."]}, "run_times": {"this_property": ["r²SCAN single point with electric field gradients, 2 runs (19 atoms): 17 s (256 k-points) and 18 s (6×6×6 k-mesh) on 16 vCPUs (Intel Xeon).", "r²SCAN single point (19 atoms, 6×6×6 k-mesh): 23 s on 16 vCPUs (Intel Xeon).", "Together these used 15 vCPU-minutes."]}}